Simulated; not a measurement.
{"formula": "MnCl4", "space_group": "P2/c", "property": "electric field gradients and quadrupole couplings", "method": {"name": "r²SCAN+U+rVV10 (U = 1.7 eV on Mn)", "program": "dft", "known_error": "In our tests on 74 crystals, none a known magnet or with a U, 83 quadrupole couplings lay typically 10% from the measured ones, but small ones can be far off, and in four salts with nearly degenerate d orbitals Fe's Mössbauer splittings were mostly 1.6 to 3 times too large."}, "notes": ["The gradients are for atoms at rest. Vzz is the tensor's principal value of largest size. A coupling is the size of eQVzz/h, for the isotope's tabulated quadrupole moment Q (Stone, IAEA, INDC(NDS)-0833, 2021). A site's number counts its element's sites in the structure's order.", "The gradients are those of the magnetic state, whose order, uneven filling of the orbitals or slight distortion can give a site a gradient or an asymmetry that the structure's symmetry forbids. Where it makes a site's atoms differ, the largest is given. An NQR line leaves out the hyperfine field of that order, which would split it.", "The remaining notes are on the crystal's structure and ground state.", "In our tests on five chlorides and bromides, the gap in r²SCAN with a U was up to 1.5 eV too narrow.", "r²SCAN+U+rVV10 can choose the wrong magnetic order, or give one to a crystal that really has none."], "structure": {"cell": {"a": 5.944, "b": 6.913, "c": 5.868, "beta": 108.48}, "sites": [["Mn", "2e", 0, 0.1388, 0.25], ["Cl", "4g", 0.226, 0.115, 0.9975], ["Cl", "4g", 0.244, 0.354, 0.4665]], "relaxed_in": "r²SCAN+U+rVV10 (U = 1.7 eV on Mn)", "starting_structure": "a calculated one, made by putting other elements into a structure from the Materials Project or the Crystallography Open Database and relaxing it with the learned potential PET-OMat"}, "values": {"sites": {"Mn": {"Vzz_1e21_V_per_m2": 1.93, "asymmetry": 0.3, "isotope": "55Mn", "quadrupole_coupling_size_MHz": 15.4, "highest_NQR_line_MHz": 4.54}, "Cl1": {"Vzz_1e21_V_per_m2": -17.6, "asymmetry": 0.51, "Vzz_axis": "at 89° to its shortest bond (to Mn)", "isotope": "35Cl", "quadrupole_coupling_size_MHz": 34.7, "highest_NQR_line_MHz": 18.1}, "Cl2": {"Vzz_1e21_V_per_m2": 24.3, "asymmetry": 0.09, "Vzz_axis": "towards a neighbouring Mn", "isotope": "35Cl", "quadrupole_coupling_size_MHz": 48.1, "highest_NQR_line_MHz": 24.1}}}, "ground_state": {"method": "r²SCAN+U+rVV10", "program": "dft", "energy_above_hull_meV_per_atom": 67, "magnetic_order": "ferromagnetic"}, "notes_on_the_results": {"notes": ["By Löwdin's projections, Cl1's p orbital along the axis of Vzz holds 1.95 electrons, and the two across it 1.69 each on average; Cl2's p orbital along the axis of Vzz holds 1.51 electrons, and the two across it 1.91 each on average. These counts move charge from anions to cations, so they compare only between sites with like neighbours, and to about 0.03 electron. In our tests such counts followed large changes of a gradient, but not always those of about 10%."]}, "run_times": {"this_property": ["r²SCAN+U+rVV10 single point with electric field gradients (10 atoms, 224 k-points, spin-polarised): 30 s on 16 vCPUs (Intel Xeon).", "r²SCAN+U+rVV10 single point (10 atoms, 224 k-points, spin-polarised): 35 s on 16 vCPUs (Intel Xeon).", "Together these used 17 vCPU-minutes."]}}